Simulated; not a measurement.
{"film": "amorphous La₂Si₂O₇", "guest": "Cd", "charge": "+2", "method": "Plane-wave PAW DFT in our DFT code, at Γ, in fixed periodic cells with one added atom of the guest. Many starts were proposed by a learned potential, and r²SCAN found every structure here, with a cutoff of 330 eV, coarse grids and a held total spin. Energies are single points at those structures, with a free spin and the program's search for lower electronic states, in r²SCAN, r²SCAN+rVV10 and PBEsol at 570 eV, and in HSE06 and DD-PBE0 at 510 eV. (The cutoffs are smooth, and the program's warnings quote their upper ends, 10% higher.) Another method may prefer another site, spin or path than r²SCAN's. DD-PBE0 is PBE0 with 1/ε∞ of exact exchange, here 0.31. A full shell with a wide gap was tested for a magnetic state only in r²SCAN. There is no spin–orbit coupling, and no thermal or zero-point term. A cell's highest filled and lowest empty Kohn–Sham levels are given where they lie at the guest, shifted for its images, which can put them outside the gap.", "cells": "The film is modelled by 6 periodic cells, with no surface, which were chosen from 8 for a low energy, a wide gap and few dangling bonds. First the learned potential PET-MAD-S 1.6 quenched them from the melt at a median rate of about 70 K/ps, with springs to keep hot anions from pairing. r²SCAN, in an earlier build of our DFT code, then aged each by keeping whichever of over 100 local disturbances lowered it, and r²SCAN+rVV10 relaxed it to zero stress. This record uses 2 of them.", "check_against_measurements": "This film and charge haven't been checked. In the method's main check, which it missed, singly charged ions' barriers in SiO₂ and As₂Se₃ were about a quarter too low. Six looser comparisons were from 56% too low to 31% too high, and four disputed or doubtful measurements were missed by factors of 2 to 9.", "known_errors": "Cells' barriers scatter by a median 21% of their mean. A missed chain leaves a barrier too high, and a missed site too low. Searched twice as hard from another seed, 11 barriers under 2.8 eV moved by a mean of 7% (37% at worst). Higher ones are usually too high: 11 moved by a mean of 12% (39% at worst), mostly downwards. The RPA, at r²SCAN's structures, differed from 113 full shells' barriers by a mean of 4%, and VASP's r²SCAN from 14 barriers by 1%. In cells four times as large, 9 barriers at charge +1 moved by a mean of 1.4%, and 3 other saddles weren't found again. Real films have rarer and deeper traps, and other defects, than a few small cells do.", "film_alone": {"atoms_in_a_cell": {"La": 20, "O": 70, "Si": 20}, "density_g_per_cm3": 4.71, "r²SCAN_permittivity_at_Γ_as_a_median_of_three_cells": {"static": 13.55, "optical": 3.24}, "gap_at_Γ_eV": {"r²SCAN": 4.78, "r²SCAN+rVV10": 4.72, "PBEsol": 4.19, "HSE06": 6.01, "DD-PBE0": 7.32}}, "definitions": "A cell's barrier is the highest top on the lowest chain of hops found that takes the guest from its lowest site to a site at least 10 Å away, and counts from the lowest site. The search, in r²SCAN, pulled the guest from the low sites in many directions, ran elastic bands between some of them, converged the saddles that mattered, and relaxed to both sides of each. The other methods were run only at the first site and r²SCAN's one or two highest tops, so they can miss their own highest. It's that atom's own barrier, with no field and no other defect. The charge is the whole cell's, and the barrier has no correction for its images. The film's strain energy is that of its atoms as they stand, with the guest taken away, over the untouched film. Its lasting change compares the last site with the first, each emptied and relaxed. Two of the film's atoms count as bonded up to 0.33 Å over their covalent radii's sum, unless both are Si, Ge, B or P and they share two or more N, O or C neighbours. A bond is listed as broken or made only if their distance also changes by over 0.5 Å, and a metal's contacts with metals, Si or Ge aren't listed.", "this_charge's_mean_energy_over_the_stablest_at_mid-gap_eV": {"r²SCAN": 0.0, "HSE06": 0.0}, "mean_barrier_eV": {"r²SCAN": 1.73, "r²SCAN+rVV10": 1.74, "PBEsol": 1.4, "HSE06": 1.63, "DD-PBE0": 1.63}, "methods_spread_percent_of_r²SCAN's": 20, "methods_agree_on_the_cells'_order": true, "rates": {"about": "log₁₀ of the rate a second of such a move, from each method's mean barrier, with an assumed prefactor of 10¹³ a second, no field, and the film and the charge unchanged. An error of 0.2 eV is 1.5 powers of ten at 400 °C.", "100 °C": {"r²SCAN": -10.4, "r²SCAN+rVV10": -10.5, "PBEsol": -5.9, "HSE06": -9.0, "DD-PBE0": -9.0, "r²SCAN's_slowest_and_fastest_cells": [-19.9, -0.8]}, "400 °C": {"r²SCAN": 0.0, "r²SCAN+rVV10": 0.0, "PBEsol": 2.5, "HSE06": 0.8, "DD-PBE0": 0.8, "r²SCAN's_slowest_and_fastest_cells": [-5.2, 5.3]}}, "by_cell": {"cell 1": {"search": "4 paths that a learned potential proposed, 819 pulls (9 of them drawing together atoms of the film that had lost a bond) and 16 bands met 255 sites and 59 converged saddles, in 33,888 force calls, of which the last 3,765 gained little or nothing. It had gone on from a lower site that was found after it first ended.", "barrier_eV": {"r²SCAN": 2.43, "r²SCAN+rVV10": 2.43, "PBEsol": 2.03, "HSE06": 2.4, "DD-PBE0": 2.43}, "r²SCAN": {"lowest_site": {"film's_bonds_changed": {"broken": {"La–O": 29, "Si–O": 1}, "made": {"La–O": 31, "Si–O": 1}}, "neighbours_Å": "O 2.19, O 2.26, O 2.31, O 2.33, O 2.48, O 2.57, O 2.69", "guest's_Bader_charge_e": 1.36, "cell's_moment_μB": 0, "lowest_empty_level": {"over_the_film's_valence_edge_eV": 4.13, "share_on_the_guest": 0.23}, "film's_strain_energy_eV": 1.37, "atoms_within_3.6_Å_of_the_guest_xyz": "O 0.18 -0.28 -2.16; O -1.17 -0.07 1.93; O 1.82 -1.03 1.00; O -1.64 1.54 -0.61; O -2.03 -1.33 -0.50; O 0.23 -2.55 -0.28; O 1.92 1.81 -0.50; Si -1.39 -2.75 -0.09; Si 1.70 -2.59 0.40; Si 1.59 -0.03 -2.89; La -1.96 0.24 -2.82; La -3.31 0.16 0.94; O 2.84 -0.53 -1.99; La 1.27 2.79 1.79; Si -2.03 2.94 0.11; Si -0.79 0.09 3.50"}, "highest_top": {"distance_from_the_lowest_site_Å": 9.1, "film's_bonds_changed_since_then": {"broken": {"La–O": 1}, "made": {"La–O": 4}}, "neighbours_Å": "O 2.08, O 2.11, O 2.16", "guest's_Bader_charge_e": 1.23, "cell's_moment_μB": 0, "lowest_empty_level": {"over_the_film's_valence_edge_eV": 3.1, "share_on_the_guest": 0.36}, "film's_strain_energy_eV": 1.66, "atoms_within_3.6_Å_of_the_guest_xyz": "O 1.81 0.40 0.95; O -0.79 -1.08 -1.63; O -1.95 0.17 0.92; O -0.70 -1.38 2.46; Si -2.05 -1.39 1.54; O -1.92 -2.42 0.29; O 0.42 2.42 -1.95; Si 2.06 2.03 1.23; Si -1.64 -2.46 -1.31; O 0.65 2.67 1.70; O 2.40 0.85 -2.04; La -0.68 1.10 3.01; La 0.12 0.35 -3.35; La 2.95 -1.44 -0.83; Si 2.00 2.41 -1.67"}, "hops": [{"top_eV": 2.38, "neighbours_at_the_top_Å": "O 2.15, O 2.18, O 2.25, O 2.47, O 2.61", "next_site_eV": 1.57, "neighbours_there_Å": "O 2.17, O 2.20, O 2.25, O 2.26, O 2.52, O 2.66", "guest_moves_Å": 4.2, "film's_largest_move_Å": 1.5}, {"top_eV": 1.91, "neighbours_at_the_top_Å": "O 2.15, O 2.17, O 2.18, O 2.44, O 2.47", "next_site_eV": 1.62, "neighbours_there_Å": "O 2.19, O 2.31, O 2.33, O 2.35, O 2.37, O 2.40, La 3.74", "guest_moves_Å": 1.9, "film's_largest_move_Å": 0.9}, {"top_eV": 2.27, "neighbours_at_the_top_Å": "O 2.08, O 2.13, O 2.27, O 2.43", "next_site_eV": 1.83, "neighbours_there_Å": "O 2.17, O 2.20, O 2.21, O 2.34", "guest_moves_Å": 2.9, "film's_largest_move_Å": 1.7, "lesser_sites_passed": 2}, {"top_eV": 2.43, "neighbours_at_the_top_Å": "O 2.08, O 2.11, O 2.16", "next_site_eV": 2.1, "neighbours_there_Å": "O 2.21, O 2.21, O 2.23, O 2.23, O 2.65", "guest_moves_Å": 4.9, "film's_largest_move_Å": 0.6, "lesser_sites_passed": 4}], "film's_bonds_changed_at_the_end": {"broken": {"La–O": 1}, "made": {"La–O": 4}}, "lasting_change_in_the_film_eV": 0.03}}, "cell 2": {"search": "7 paths that a learned potential proposed, 543 pulls (9 of them drawing together atoms of the film that had lost a bond) and 31 bands met 137 sites and 46 converged saddles, in 18,074 force calls, of which the last 3,641 gained little or nothing.", "barrier_eV": {"r²SCAN": 1.02, "r²SCAN+rVV10": 1.05, "PBEsol": 0.76, "HSE06": 0.86, "DD-PBE0": 0.84}, "r²SCAN": {"lowest_site": {"film's_bonds_changed": {"broken": {"La–O": 26, "Si–O": 1}, "made": {"La–O": 28, "Si–O": 1}}, "neighbours_Å": "O 2.12, O 2.22, O 2.33, O 2.40, O 2.42, O 2.69", "guest's_Bader_charge_e": 1.3, "cell's_moment_μB": 0, "film's_strain_energy_eV": 1.73, "atoms_within_3.6_Å_of_the_guest_xyz": "O 1.75 0.86 -0.83; O 0.38 -0.24 2.17; O -0.18 -0.54 -2.26; O 1.20 -2.06 0.31; O -1.60 1.72 -0.55; Si 0.66 -1.85 1.83; O -2.38 -0.84 -0.91; Si -2.80 0.63 -0.25; Si -1.49 -1.49 -2.14; O -0.89 -2.40 1.88; O -2.91 0.51 1.35; La 0.54 1.82 -2.86; Si 3.14 0.46 -1.60"}, "highest_top": {"distance_from_the_lowest_site_Å": 3.2, "film's_bonds_changed_since_then": {"broken": {"La–O": 12}, "made": {"La–O": 9}}, "neighbours_Å": "O 2.13, O 2.15, O 2.25, O 2.34", "guest's_Bader_charge_e": 1.27, "cell's_moment_μB": 0, "lowest_empty_level": {"over_the_film's_valence_edge_eV": 3.8, "share_on_the_guest": 0.29}, "film's_strain_energy_eV": 2.64, "atoms_within_3.6_Å_of_the_guest_xyz": "O 0.72 -1.83 -0.83; O -0.69 -0.12 2.03; O -0.44 0.80 -2.06; O -1.19 2.01 0.14; Si -0.93 2.22 -1.47; O 2.09 0.41 1.94; La 1.85 -2.25 1.31; O -3.17 -0.72 -0.62; La 0.47 2.02 2.60; La -2.98 0.43 1.59; Si 2.04 -2.21 -1.73; La -0.70 -1.19 -3.32"}, "hops": [{"neighbours_at_the_top_Å": "O 2.15, O 2.33, O 2.35, O 2.39, O 2.52, Si 2.60, O 2.64, O 2.70", "neighbours_there_Å": "O 2.19, O 2.20, O 2.30, O 2.48, O 2.52, O 2.61", "guest_moves_Å": 0.1, "film's_largest_move_Å": 2.1, "lesser_sites_passed": 1}, {"neighbours_at_the_top_Å": "O 2.19, O 2.27, O 2.31, O 2.43, O 2.56", "neighbours_there_Å": "O 2.14, O 2.21, O 2.33, O 2.37, O 2.46", "guest_moves_Å": 0.3, "film's_largest_move_Å": 1.8}, {"neighbours_at_the_top_Å": "O 2.13, O 2.15, O 2.25, O 2.34", "neighbours_there_Å": "O 2.25, O 2.26, O 2.26, O 2.30, O 2.37, O 2.69, La 3.15", "guest_moves_Å": 5.1, "film's_largest_move_Å": 1.6, "lesser_sites_passed": 7}, {"neighbours_at_the_top_Å": "O 2.21, O 2.24, O 2.25, O 2.26, O 2.59", "neighbours_there_Å": "O 2.11, O 2.25, O 2.35, O 2.36, O 2.46, O 2.48, Si 2.61", "guest_moves_Å": 0.7, "film's_largest_move_Å": 1.8, "lesser_sites_passed": 2}, {"neighbours_at_the_top_Å": "O 2.19, O 2.24, O 2.27, O 2.41, O 2.52", "neighbours_there_Å": "O 2.08, O 2.15, O 2.38, O 2.54, O 2.54", "guest_moves_Å": 3.7, "film's_largest_move_Å": 2.2, "lesser_sites_passed": 4}, {"neighbours_at_the_top_Å": "O 1.99, O 2.05, O 2.47, O 2.54", "neighbours_there_Å": "O 2.06, O 2.09, O 2.23, O 2.33, La 3.95", "guest_moves_Å": 1.5, "film's_largest_move_Å": 1.2, "lesser_sites_passed": 1}], "film's_bonds_changed_at_the_end": {"broken": {"La–O": 17}, "made": {"La–O": 8}}, "lasting_change_in_the_film_eV": 0.09}}}, "run_times": ["further relaxations at one charge, in r²SCAN at the searches' cutoff, in our DFT code, 2 runs (111 atoms): 70 to 88 s each on one H100.", "a stretch of the search for hops, in r²SCAN at the searches' cutoff, in our DFT code, 8 runs (111 atoms): 335 to 1,899 s each on one H100.", "relaxations of the film with the guest taken out, in r²SCAN at the searches' cutoff, in our DFT code, 3 runs (110 atoms): 195 to 634 s each on 4 vCPUs (AMD EPYC 9755).", "single points in r²SCAN, with the search for lower states, in our DFT code, 9 runs (110 to 111 atoms): 79 to 510 s each on 8 vCPUs (AMD EPYC 9755).", "searches for saddles and their ends with a learned potential, and not DFT, 4 runs (111 atoms): 422 to 506 s each on one shared H100.", "saddles from proposed paths, in r²SCAN at the searches' cutoff, in our DFT code, 2 runs (111 atoms): 94 to 127 s each on one H100.", "single points in r²SCAN, then r²SCAN+rVV10, then PBEsol, with the search for lower states, in our DFT code, 6 runs (111 atoms): 105 to 152 s each on 8 vCPUs (AMD EPYC 9755).", "single points in HSE06, then DD-PBE0, with the search for lower states, in our DFT code, 6 runs (111 atoms): 16 to 38 s each on one H100.", "bands that could complete a lower chain, in r²SCAN at the searches' cutoff, in our DFT code, 2 runs (111 atoms): 26 to 43 s each on one H100."]}